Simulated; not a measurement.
{"formula": "GeSeS", "space_group": "Pmm2", "property": "phonon spectrum", "method": {"name": "harmonic phonons by finite displacements in r²SCAN+rVV10", "program": "The DFT code for the forces and phonopy 4.13 for the interpolation, with our own scripts for the force constants and sums", "known_error": "In our tests of r²SCAN on insulators without moments, the highest optical frequency at Γ, without any longitudinal shift, was typically 1.3% from the measured one (91 crystals) and the entropy at 298 K 1.2% (62), with nine in ten within about 6 and 4%, but one soft polar mode was 30% too low."}, "notes": ["The force constants are from frozen waves at 15 distinct wavevectors, on a superlattice that is at least 13 Å across.", "The sums over the modes are given whether or not the crystal survives to each temperature, and leave out anharmonicity and thermal expansion.", "An instability between the calculated wavevectors could be missed, as could a weak one to a uniform strain.", "The Debye temperature is that of a Debye spectrum with the same mean frequency, and can lie far from the usual one, which rests on the sound waves.", "Wavevectors q are in the reciprocal axes of the conventional cell."], "caution": "Some of these results are doubtful; see the notes after them.", "structure": {"cell": {"a": 3.516, "b": 3.622, "c": 5.722}, "sites": [["Ge", "1a", 0, 0, 0], ["Se", "1b", 0, 0.5, 0.265], ["S", "1c", 0.5, 0, 0.7538]], "relaxed_in": "r²SCAN+rVV10", "starting_structure": "a calculated one from the Alexandria database"}, "values": {"has_imaginary_modes": false, "highest_frequency_cm-1": 423, "optical_frequencies_at_gamma_cm-1": [80, 119, 243, 264, 313, 416], "frequencies_at_zone_boundary_cm-1": {"q = (0, 0, 1/2)": [23, 28, 48, 82, 116, 243, 263, 316, 423], "q = (1/2, 0, 1/2)": [32, 74, 100, 133, 200, 241, 273, 352, 377], "q = (1/2, 0, 0)": [40, 81, 97, 138, 187, 240, 271, 353, 383], "q = (0, 1/2, 1/2)": [43, 46, 74, 109, 208, 249, 284, 310, 388], "q = (0, 1/2, 0)": [43, 55, 86, 117, 196, 246, 280, 311, 390], "q = (1/2, 1/2, 0)": [94, 129, 137, 182, 185, 238, 276, 346, 346], "q = (1/2, 1/2, 1/2)": [102, 133, 134, 177, 178, 237, 272, 346, 350]}, "dispersion_cm-1": {"(ζ, 0, 0)": {"ζ = 0": [0, 0, 0, 80, 119, 243, 264, 313, 416], "ζ = 1/8": [9, 21, 66, 112, 117, 242, 263, 380, 402], "ζ = 1/4*": [20, 39, 108, 110, 158, 241, 260, 373, 379], "ζ = 3/8*": [33, 70, 102, 131, 181, 240, 266, 359, 385], "ζ = 1/2": [40, 81, 97, 138, 187, 240, 271, 353, 383]}, "(0, ζ, 0)": {"ζ = 0": [0, 0, 0, 80, 119, 243, 264, 313, 416], "ζ = 1/8*": [8, 14, 62, 76, 139, 255, 264, 312, 410], "ζ = 1/4": [22, 47, 68, 102, 171, 245, 287, 312, 399], "ζ = 3/8*": [36, 59, 75, 116, 190, 241, 289, 311, 392], "ζ = 1/2": [43, 55, 86, 117, 196, 246, 280, 311, 390]}, "(0, 0, ζ)": {"ζ = 0": [0, 0, 0, 80, 119, 243, 264, 313, 416], "ζ = 1/8*": [9, 11, 18, 80, 119, 243, 264, 313, 417], "ζ = 1/4*": [16, 20, 34, 81, 118, 243, 263, 314, 419], "ζ = 3/8*": [21, 26, 44, 81, 116, 243, 263, 315, 422], "ζ = 1/2": [23, 28, 48, 82, 116, 243, 263, 316, 423]}}, "density_of_states": {"bin_width_cm-1": 25, "percent_of_modes": [1, 5, 8, 9, 12, 8, 5, 7, 0, 11, 8, 3, 3, 6, 7, 5, 1]}, "mean_frequency_cm-1": 197, "mean_frequency_by_element_cm-1": {"Ge": 202, "Se": 148, "S": 243}, "debye_temperature_of_the_mean_frequency_K": 379, "widest_gap_cm-1": 23, "branch_groups": [{"branches": 5, "range_cm-1": [0, 208], "kinetic_energy_percent": {"Se": 41, "Ge": 31, "S": 29}}, {"branches": 2, "range_cm-1": [231, 291], "kinetic_energy_percent": {"Se": 47, "Ge": 42, "S": 11}}, {"branches": 2, "range_cm-1": [310, 423], "kinetic_energy_percent": {"S": 67, "Ge": 32}}], "zero_point_energy_meV_per_atom": 36.7, "vibrational_free_energy_meV_per_atom": {"50 K": 36, "100 K": 32, "200 K": 13, "298 K": -16, "600 K": -146, "1000 K": -377}, "vibrational_entropy_J_per_K_mol_atoms": {"50 K": 4.4, "100 K": 11.6, "200 K": 23.8, "298 K": 32.4, "600 K": 49.0, "1000 K": 61.6}, "isochoric_heat_capacity_J_per_K_mol_atoms": {"50 K": 7.1, "100 K": 14.0, "200 K": 20.5, "298 K": 22.7, "600 K": 24.3, "1000 K": 24.7}, "isochoric_specific_heat_at_298_K_J_per_g_K": 0.371, "mean_on_site_force_constant_N_per_m": {"Ge": 227, "Se": 133, "S": 136}, "rms_displacement_along_one_axis_at_298_K_Å": null, "rms_displacement_along_one_axis_at_0_K_Å": null, "rms_displacement_by_axis_at_298_K_Å": null}, "ground_state": {"method": "r²SCAN+rVV10", "program": "dft", "energy_above_hull_meV_per_atom": 50, "magnetic_order": "none"}, "notes_on_the_results": {"notes": ["No Born charges could be had, so the LO–TO splitting is left out near Γ, and the top of each band of modes may be too low. So may the highest frequency, and any gap between the bands may be too wide or not be real.", "No mode is imaginary at the wavevectors that were calculated. Between them the interpolation dips to 16i cm⁻¹ in a few modes, which is probably its own error. Calculated directly at q = (1/8, 0, 0), where it gave 16i, the lowest mode is 9 cm⁻¹.", "The zone's boundary is listed only where a wave doubles the cell. The softest mode there has 54% of its kinetic energy on Se, 32% on Ge and 14% on S, and moves the atoms mostly along a. Se moves furthest.", "The displacements are unsettled and may be far off, and the sums at 50 to 200 K are less sure than the rest, since they rest on the longest waves, which the interpolation makes too soft.", "The dispersion's lines are in the reciprocal axes of the conventional cell, and run from Γ up to the wave that doubles the primitive cell. A point with * is interpolated, which is least sure for the lowest branches, and can make a real mode imaginary. Here the interpolation may well make the lowest modes too soft. Without the LO–TO splitting, its longitudinal modes may be too low at ζ = 0, and any interpolated point is less sure.", "The remaining notes are on the crystal's structure and ground state.", "The crystal's relaxation began in space group P1 with 3 atoms in the primitive cell, and ended within 0.03 Å of the higher symmetry of space group Pmm2.", "In r²SCAN+rVV10, a gap as narrow as this crystal's is often half the real one, or less."]}, "run_times": {"this_property": ["r²SCAN+rVV10 single point, 16 runs (3 atoms): from 13 s (640 k-points) to 33 s (864 k-points) on 4 vCPUs (AMD EPYC), summing to 6.8 min.", "r²SCAN+rVV10 single point, 95 runs: from 10 s (6 atoms, 360 k-points) to 50 s (24 atoms, 80 k-points) on 16 vCPUs, summing to 33 min.", "phonopy, phonon spectrum and thermal properties from given force constants, 2 runs (3 atoms): 1 to 2 s each on 4 vCPUs (AMD EPYC).", "phonopy, phonon density of states from given force constants (3 atoms): 2 s on 4 vCPUs (AMD EPYC).", "phonopy, phonon dispersion from given force constants (3 atoms): 1 s on 4 vCPUs (AMD EPYC).", "Together these used 9.2 vCPU-hours."]}}